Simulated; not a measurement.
{"formula": "Bi2Ge3O9", "space_group": "P6_3/m", "property": "relaxed structure and ground state", "method": {"name": "optB86b-vdW", "program": "VASP 6.6.1", "in_general": "The crystal is relaxed with density functional theory in VASP, a plane-wave PAW code, using optB86b-vdW, a nonlocal van der Waals functional, with spin. DFT starts from a learned potential's guess (PET-MAD or PET-OMat) where that lies near the starting structure, and from the starting structure too where the guess goes far. A few collinear magnetic orders are tried wherever a moment survives, and the relaxation keeps the starting symmetry unless such an order lowers it. All this is at 0 K, for perfectly ordered crystals, without zero-point energy, spin–orbit coupling or a Hubbard U. VASP gives the energies, forces and stresses, and our own optimiser moves the atoms and the cell, with the stress corrected for the finite cutoff.", "caveats": ["Spin–orbit coupling, which is left out, may narrow this gap. In our tests on 266 insulators with bismuth, pooled over methods from PBE and r²SCAN to hybrids and G₀W₀, it took 0.45 eV off the gap in the median, and up to 1.7."]}, "values": {"volume_Å3_per_atom": 15.01, "density_g_per_cm3": 6.16, "formation_energy_eV_per_atom": -1.623, "band_gap_eV": 2.98, "least_direct_gap_eV": 2.98, "magnetic_order": "none"}, "structure": {"cell": {"a": 6.984, "c": 9.953}, "sites": [["Bi", "4f", "1/3", "2/3", 0.0307], ["Ge", "6h", 0.2935, 0.0753, 0.25], ["O", "6h", 0.0676, 0.7953, 0.25], ["O", "12i", 0.074, 0.6465, 0.6018]], "relaxed_in": "optB86b-vdW", "starting_structure": "a measured one from the Crystallography Open Database", "before_relaxation": {"space_group": "P6_3/m", "cell": {"a": 7.006, "c": 9.786}, "sites": [["Bi", "4f", "1/3", "2/3", 0.0264], ["Ge", "6h", 0.2917, 0.0778, 0.25], ["O", "6h", 0.07, 0.803, 0.25], ["O", "12i", 0.082, 0.651, 0.605]]}}, "measured": ["Measured at an unlisted temperature: a = 7.006 Å and c = 9.786 Å (Zeitschrift für Kristallographie, 1979; COD 9008278). The relaxed volume is 1.1% larger. In the measured cell, the relaxed fractional coordinates put every atom within 0.06 Å of its measured place."], "notes_on_the_results": {"notes": ["Relaxed Bi₂Ge₃O₉: space group P6_3/m, 28 atoms in the primitive cell, 15.01 Å³ per atom, 6.16 g/cm³", "Neighbours: Bi has 6 O (3 at 2.19 and 3 at 2.67 Å) [BiO₃ trigonal pyramid]. Ge has 4 O (2 at 1.75, 1 at 1.77 and 1 at 1.80 Å) [GeO₄ tetrahedron, angles 100 to 115°]. O1 has 2 Ge at 1.77 and 1.80 Å (127° apart). O2 has 1 Ge at 1.75 Å and 2 Bi at 2.19 and 2.67 Å. The shortest Ge–Ge distance is 3.19 Å and Bi–Ge 3.63 Å.", "The strongest bonds, judged by their lengths, form a three-dimensional network, which would be layers without the Bi–O bonds of 2.67 Å or more.", "Formation energy: −1.623 eV per atom, from rhombohedral Bi (space group R-3m), Ge (space group Fd-3m) and O₂ molecules.", "Magnetism: no moments survive from a start with parallel spins.", "Band gap (optB86b-vdW): 2.98 eV, direct, at Γ. Spin–orbit coupling, which is left out, may narrow this gap. In our tests on 266 insulators with bismuth, pooled over methods from PBE and r²SCAN to hybrids and G₀W₀, it took 0.45 eV off the gap in the median, and up to 1.7."]}, "run_times": {"this_calculation": ["VASP, optB86b-vdW single point (28 atoms, 18 k-points, spin-polarised, light settings): 2.7 min on 32 vCPUs (Intel Xeon).", "The learned potential PET-OMat, finite-difference Hessian to precondition DFT's relaxation, 2 runs (28 atoms): 10 to 12 s each on 4 vCPUs (Intel Xeon).", "VASP, optB86b-vdW relaxation, 2 runs (28 atoms): 5.3 min (75 k-points, 3 steps) and 5.6 min (18 k-points, 4 steps) on 32 vCPUs.", "VASP, optB86b-vdW single point with band energies (28 atoms, 48 k-points, bands at 41 k-points): 4.8 min on 32 vCPUs (Intel Xeon).", "Together these used 9.8 vCPU-hours."]}}